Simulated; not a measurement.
{"formula": "K2Bi8S13", "space_group": "C2/m", "property": "Bader charges", "method": {"name": "r²SCAN+rVV10, with Bader's analysis of the density", "program": "our DFT code", "known_error": "In our tests on over 100 crystals, our DFT code's and VASP's mean charges of an element differed by 0.01 e in the median, and by about 0.3 e at most, in perchlorates, where our DFT code's match a calculation with all the electrons."}, "notes": ["Sites are numbered by element in the order of the structure's list, and are given only where an element's atoms differ by 0.05 e or more.", "A Bader charge is not an oxidation state: in a salt it's usually smaller, and in an alloy it also counts how the atoms share the space.", "Our own script averages the atoms' charges, and gives any maximum of the density on a bond between two like atoms of a non-metal or metalloid to those atoms.", "The values leave out spin–orbit coupling.", "The remaining notes are on the crystal's structure and ground state.", "Without spin–orbit coupling, the gap in r²SCAN+rVV10 of a compound of Pb, Bi or Po can be far wider than the real one, as it is in PbTe and Bi₂Te₃.", "With spin–orbit coupling a gap in r²SCAN+rVV10 is usually too narrow, so it needn't be nearer the real one than the gap without."], "values": {"mean_charges_e": {"K": 0.83, "Bi": 1.35, "S": -0.96}, "charges_of_unlike_sites_e": {"S1": -1.04, "S2": -0.97, "S3": -0.99, "S4": -0.92, "S5": -0.86, "S6": -1.0, "S7": -0.98}, "mean_basin_volumes_Å3": {"K": 21.5, "Bi": 22.4, "S": 29.8}}, "structure": {"cell": {"a": 26.246, "b": 4.024, "c": 11.658, "beta": 92.03}, "sites": [["K", "4i", 0.4118, 0, 0.4487], ["Bi", "4i", 0.0767, 0, 0.2084], ["Bi", "4i", 0.1884, 0, 0.9524], ["Bi", "4i", 0.2801, 0, 0.6351], ["Bi", "4i", 0.4426, 0, 0.1225], ["S", "2a", 0, 0, 0], ["S", "4i", 0.1084, 0, 0.7718], ["S", "4i", 0.142, 0, 0.3813], ["S", "4i", 0.2542, 0, 0.1399], ["S", "4i", 0.2903, 0, 0.415], ["S", "4i", 0.3705, 0, 0.932], ["S", "4i", 0.48, 0, 0.6979]], "relaxed_in": "r²SCAN+rVV10", "starting_structure": "a guess, made by putting other elements into another crystal's structure, and relaxing or resizing it with learned potentials"}, "ground_state": {"method": "r²SCAN+rVV10", "program": "our DFT code", "energy_above_hull_meV_per_atom": 0, "magnetic_order": "none"}, "run_times": {"this_property": ["Our DFT code, r²SCAN+rVV10 single point with Bader charges (23 atoms, 80 k-points): 34 s on 16 vCPUs (Intel Xeon)."]}}